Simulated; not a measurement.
{"formula": "C26H22Bi2Br6S4", "space_group": "P-1", "property": "relaxed structure and formation energy", "method": {"name": "r²SCAN+rVV10", "program": "our DFT code", "known_error": "On molecular and organic crystals with hydrogen in our tests, none with a Hubbard U, it put 14 formation energies 0.1 eV per atom below their measured enthalpies, and made volumes 5% too small, on average. Its competing phases and elements may have used one too. Put on one zero, their energies agreed within 0.13 meV per atom in nine of ten, but about one magnetic run in fifty ended in another state."}, "notes": ["The values with spin–orbit coupling rest on a further run, with no atom moved. All the others leave it out. In our tests on six compounds, our DFT code and VASP differed by 0.01 eV per atom on average in the coupling's effect on the formation energy.", "The hull is built from a list of measured and predicted phases of these elements, in the same method. Most of those were relaxed by a learned potential and then loosely by DFT, which in a few left the potential's cell as it was.", "Without spin–orbit coupling, which lowers free atoms of Tl, Pb, Bi and Po, the cohesive energy is too high.", "The formation energy leaves out zero-point energy, which matters with so much hydrogen.", "An organic compound can lie far above the hull and still keep, since its bonds change only over high barriers.", "The groups are judged by their atoms' distances, and leave out bonds to metals.", "A label such as C1 counts that element's sites, in the structure's order.", "Our list of phases has no other structure of this formula, so none was compared.", "Without spin–orbit coupling, the gap in r²SCAN+rVV10 of a compound of Pb, Bi or Po can be far wider than the real one, as it is in PbTe and Bi₂Te₃.", "With spin–orbit coupling a gap in r²SCAN+rVV10 is usually too narrow, so it needn't be nearer the real one than the gap without."], "structure": {"cell": {"a": 6.835, "b": 9.502, "c": 13.503, "alpha": 78.51, "beta": 89.01, "gamma": 71.33}, "sites": [["C", "2i", 0.0641, 0.4582, 0.1022], ["C", "2i", 0.1005, 0.0164, 0.1581], ["C", "2i", 0.0886, 0.5894, 0.9316], ["C", "2i", 0.1082, 0.1956, 0.7976], ["C", "2i", 0.1545, 0.5495, 0.0344], ["C", "2i", 0.1714, 0.308, 0.7339], ["C", "2i", 0.2054, 0.5241, 0.3726], ["C", "2i", 0.1936, 0.1393, 0.896], ["C", "2i", 0.3051, 0.6032, 0.0692], ["C", "2i", 0.3255, 0.3556, 0.7672], ["C", "2i", 0.3441, 0.1895, 0.9302], ["C", "2i", 0.4151, 0.2965, 0.8659], ["C", "2i", 0.4324, 0.6514, 0.0994], ["Bi", "2i", 0.2332, 1.0066, 0.5958], ["H", "2i", 0.0489, 0.902, 0.8715], ["H", "2i", 0.1137, 0.4266, 0.1816], ["H", "2i", 0.1626, 0.6553, 0.8783], ["H", "2i", 0.1883, 0.9641, 0.0993], ["H", "2i", 0.144, 0.0547, 0.946], ["H", "2i", 0.1904, 0.0718, 0.1929], ["H", "2i", 0.23, 0.4028, 0.3857], ["H", "2i", 0.2449, 0.5648, 0.2963], ["H", "2i", 0.2991, 0.548, 0.4274], ["H", "2i", 0.3727, 0.4422, 0.7175], ["H", "2i", 0.4078, 0.1469, 1.0075], ["S", "2i", 0.0709, 0.8691, 0.2566], ["S", "2i", 0.0653, 0.3785, 0.6083], ["Br", "2i", 0.0054, 0.8073, 0.6082], ["Br", "2i", 0.4569, 0.8295, 0.4587], ["Br", "2i", 0.4633, 0.8251, 0.7614]], "relaxed_in": "r²SCAN+rVV10", "before_relaxation": {"source": "a measured one from the Crystallography Open Database", "space_group": "P-1", "cell": {"a": 6.867, "b": 9.614, "c": 13.465, "alpha": 78.89, "beta": 89.64, "gamma": 71.23}, "sites": [["C", "2i", 0.062, 0.4601, 0.1012], ["C", "2i", 0.084, 0.0154, 0.1561], ["C", "2i", 0.0857, 0.5885, 0.9333], ["C", "2i", 0.1195, 0.193, 0.7968], ["C", "2i", 0.1506, 0.5493, 0.0349], ["C", "2i", 0.1744, 0.3055, 0.7321], ["C", "2i", 0.2017, 0.5252, 0.3717], ["C", "2i", 0.2046, 0.1391, 0.8922], ["C", "2i", 0.3042, 0.6027, 0.0713], ["C", "2i", 0.3277, 0.3543, 0.765], ["C", "2i", 0.3518, 0.1912, 0.9259], ["C", "2i", 0.4193, 0.3001, 0.8631], ["C", "2i", 0.428, 0.6491, 0.1022], ["Bi", "2i", 0.2409, 0.9922, 0.5977], ["H", "2i", 0.0535, 0.9164, 0.8698], ["H", "2i", 0.1048, 0.4328, 0.1712], ["H", "2i", 0.1445, 0.6497, 0.8873], ["H", "2i", 0.1558, 0.9696, 0.1014], ["H", "2i", 0.1631, 0.0652, 0.9361], ["H", "2i", 0.1626, 0.0717, 0.1813], ["H", "2i", 0.2144, 0.4227, 0.3659], ["H", "2i", 0.2422, 0.5768, 0.309], ["H", "2i", 0.2917, 0.5222, 0.4289], ["H", "2i", 0.3711, 0.4261, 0.7198], ["H", "2i", 0.4096, 0.1526, 0.9935], ["S", "2i", 0.0606, 0.8724, 0.2567], ["S", "2i", 0.0643, 0.3744, 0.6071], ["Br", "2i", 0.01, 0.8107, 0.6105], ["Br", "2i", 0.4572, 0.8296, 0.4621], ["Br", "2i", 0.4727, 0.8237, 0.7593]]}}, "values": {"formation_energy_eV_per_atom": -0.051, "energy_above_hull_meV_per_atom": 176, "cohesive_energy_eV_per_atom": 4.69, "band_gap_eV": 2.18, "gap_is_direct": false, "least_direct_gap_eV": 2.21, "density_g_per_cm3": 2.78, "volume_Å3_per_atom": 13.55, "magnetic_order": "none", "formation_energy_with_spin_orbit_eV_per_atom": -0.039, "band_gap_with_spin_orbit_eV": 1.62, "least_direct_gap_with_spin_orbit_eV": 1.65, "covalent_groups_of_non_metals_per_formula_unit": {"C26H22S4": 1}, "dimensions_of_bonding": 2, "is_polar": false, "nearest_neighbours_Å": {"C–H": 1.08, "C–C": 1.21, "C–S": 1.76, "Bi–Br": 2.7}, "neighbours": {"C1, C3, C8, C10 and C11": "1 H at 1.08 Å and 2 C at 1.38 to 1.41 Å (C–C–C 120 to 121°)", "C2 and C7": "3 H at 1.09 Å and 1 S at 1.79 to 1.82 Å", "C4 and C6": "2 C at 1.39 to 1.41 Å (119 to 120° apart) and 1 S at 1.76 to 1.77 Å", "C5 and C12": "3 C at 1.40 to 1.41 Å", "C9 and C13": "2 C (1 at 1.21 and 1 at 1.41 Å) (178 to 179° apart)", "Bi": "5 Br at 2.70 to 3.12 Å and 2 S at 2.98 and 3.39 Å", "H1, H2, H3, H4, H5, H6, H7, H8, H9, H10 and H11": "1 C at 1.08 to 1.09 Å", "S1": "2 C at 1.76 and 1.79 Å (104° apart) and 1 Bi at 2.98 Å", "S2": "2 C at 1.77 and 1.82 Å (102° apart) and 1 Bi at 3.39 Å", "Br1 and Br2": "2 Bi at 2.79 to 3.12 Å (90 to 98° apart)", "Br3": "1 Bi at 2.70 Å"}, "shortest_distances_of_other_pairs_Å": {"C–Bi": 3.5}, "lowest_mixture_of_other_formulas": [{"formula": "CH4", "space_group": "I-43m", "share_of_atoms": 0.458, "formation_energy_eV_per_atom": -0.258, "structure_is_from": "the Materials Project"}, {"formula": "C", "share_of_atoms": 0.342}, {"formula": "BiBr3", "space_group": "C2/m", "share_of_atoms": 0.133, "formation_energy_eV_per_atom": -0.814, "structure_is_from": "the Materials Project"}, {"formula": "S", "share_of_atoms": 0.067}], "energy_above_that_mixture_meV_per_atom": 176}, "measured": ["Measured at 100 K: a = 6.867 Å, b = 9.614 Å, c = 13.465 Å, α = 78.89°, β = 89.64° and γ = 71.23° (Huang et al., Dalton Transactions, 2009; COD 7001571). The relaxed volume is 1.4% smaller. In the measured cell, the relaxed fractional coordinates put every atom but H within 0.13 Å of its measured place, and every H within 0.30 Å. A measured place of H is often rough, above all where it was found with X-rays, which hardly see H and put it too near the atom that it is bonded to."], "notes_on_the_results": {"notes": ["DFT reaches this structure both by itself and after a learned potential has taken the relaxation's first steps. No distortion of lower symmetry was looked for, except any that an order of spins or orbitals brings, so the crystal may be unstable against one.", "Through its 2 S and 5 Br, Bi shares edges with 2 Bi. That count leaves out C.", "The strongest bonds, judged by their lengths, form layers, and the shortest contact between those is H–H at 2.06 Å. Between atoms other than H it is S–S at 3.28 Å.", "The formation energy is relative to graphite, rhombohedral Bi, H₂ molecules, orthorhombic S₈ and solid Br₂.", "No moments survive from a start with parallel spins.", "The band gap is indirect, from a point near k = (0.17, −0.21, 0.08) to the zone-boundary point k = (0, 0.5, 0.5). The least direct gap lies at the zone-boundary point k = (0, 0.5, 0.5). Here k is in the reciprocal axes of the conventional cell."]}, "run_times": {"relaxation_and_ground_state": ["The learned potential PET-MAD, first guess at the structure, which DFT may not use (60 atoms): 46 s on 4 vCPUs (AMD EPYC).", "Our DFT code, r²SCAN+rVV10 single point, 3 runs (60 atoms): from 10 s (8 k-points) to 26 s (18 k-points, spin-polarised) on 16 vCPUs (AMD EPYC), summing to 56 s.", "Our DFT code, r²SCAN+rVV10 relaxation, 4 runs (60 atoms): from 23 s (8 k-points, 9 steps) to 46 s (12 k-points, 14 steps) on 16 vCPUs (AMD EPYC), summing to 2.3 min.", "Our DFT code, r²SCAN+rVV10 single point with band energies, 5 runs (60 atoms, 18 k-points): from 16 s (bands at 15 k-points) to 35 s (bands at 65 k-points) on 16 vCPUs (AMD EPYC), summing to 1.9 min.", "Our DFT code, r²SCAN+rVV10+SOC single point with band energies, 2 runs (60 atoms, 8 k-points): 33 s (bands at 13 k-points) and 37 s (with a search for the band edges over many further k-points) on 16 vCPUs (AMD EPYC).", "Together these used 1.7 vCPU-hours."]}}